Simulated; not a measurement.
{"formula": "SnB4O7", "space_group": "Pmn2_1", "property": "elastic stiffness", "method": {"name": "r²SCAN, from the stresses under strains of about 1% with the atoms relaxed, at 0 K", "program": "dft", "known_error": "In our tests of r²SCAN on semiconductors and insulators without moments, the bulk modulus was typically 6% from the measured one (167 crystals), and the shear modulus 4%, mostly too high (57)."}, "notes": ["The constants are the independent ones, in Voigt's notation, with x along a and y in the plane of a and b.", "The first three moduli are a polycrystal's, as Hill's means of Reuss's and Voigt's bounds, and they give the sound speeds and the Debye temperature. The hydrostatic bulk modulus is a single crystal's, in the limit of zero pressure. The minimum conductivity is Cahill's estimate of what vibrations alone would carry in the same solid fully disordered, at high temperature, and isn't the crystal's.", "An elastically stable crystal can still have unstable vibrations.", "The values leave out spin–orbit coupling.", "The remaining notes are on the crystal's structure and ground state.", "The measured crystal that matches it was made under high pressure, and may be only metastable at normal pressure.", "The gap in r²SCAN is typically 20 to 30% too narrow, by our tests."], "values": {"bulk_modulus_GPa": 146, "shear_modulus_GPa": 126, "young_modulus_GPa": 293, "poisson_ratio": 0.17, "elastically_stable": true, "elastic_constants_GPa": {"C11": 298, "C12": 69.7, "C13": 52.5, "C22": 332, "C23": 45.1, "C33": 353, "C44": 103, "C55": 131, "C66": 127}, "density_g_per_cm3": 4.44, "hydrostatic_bulk_modulus_GPa": 146, "bulk_modulus_bounds_GPa": [146, 146], "shear_modulus_bounds_GPa": [125, 127], "universal_anisotropy_index": 0.08, "bulk_over_shear_modulus": 1.16, "young_moduli_along_x_y_z_GPa": [278, 313, 340], "linear_compressibilities_along_x_y_z_per_TPa": [2.45, 2.2, 2.19], "longitudinal_sound_speed_km_per_s": 8.41, "transverse_sound_speed_km_per_s": 5.32, "mean_sound_speed_km_per_s": 5.86, "debye_temperature_K": 853, "minimum_lattice_thermal_conductivity_W_per_m_K": 2.5}, "measured": ["Measured: density 4.44 g/cm³ (β, calculated from X-ray cell)."], "structure": {"cell": {"a": 10.872, "b": 4.451, "c": 4.237}, "sites": [["Sn", "2a", 0, 0.1705, 0], ["B", "4b", 0.1227, 0.6721, 0.445], ["B", "4b", 0.2489, 0.8238, 0.9143], ["O", "2a", 0, 0.768, 0.3361], ["O", "4b", 0.1382, 0.7273, 0.7744], ["O", "4b", 0.143, 0.3591, 0.3645], ["O", "4b", 0.2189, 0.8713, 0.2684]], "relaxed_in": "r²SCAN", "starting_structure": "a measured one from the Crystallography Open Database"}, "ground_state": {"method": "r²SCAN", "program": "dft", "energy_above_hull_meV_per_atom": 0, "magnetic_order": "none"}, "run_times": {"this_property": ["r²SCAN relaxation in a fixed cell for the elastic constants, 7 runs (24 atoms, 100 k-points): from 11 s (2 steps) to 27 s (6 steps) on 16 vCPUs, summing to 2.3 min."]}}